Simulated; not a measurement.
{"formula": "YAg4Ga2", "space_group": "Cmmm", "property": "electric field gradients and quadrupole couplings", "method": {"name": "r²SCAN", "program": "dft", "known_error": "In our tests on 74 crystals, 83 quadrupole couplings of various elements lay typically 10% from the measured ones, and within 25% four times in five, though small ones can be far off."}, "notes": ["The gradients are for atoms at rest. Vzz is the tensor's principal value of largest size. A coupling is the size of eQVzz/h, for the isotope's tabulated quadrupole moment Q (Stone, IAEA, INDC(NDS)-0833, 2021). A site's number counts its element's sites in the structure's order."], "caution": "Some of these results are doubtful; see the notes after them.", "structure": {"cell": {"a": 4.18, "b": 14.866, "c": 4.262}, "sites": [["Y", "2a", 0, 0, 0], ["Ag", "4i", 0, 0.3186, 0], ["Ag", "4j", 0, 0.1835, 0.5], ["Ga", "4j", 0, 0.4196, 0.5]], "relaxed_in": "r²SCAN", "starting_structure": "a calculated one from the Alexandria database"}, "values": {"sites": {"Y": {"Vzz_1e21_V_per_m2": 3.86, "asymmetry": 0.2}, "Ag1": {"Vzz_1e21_V_per_m2": 2.56, "asymmetry": 0.65}, "Ag2": {"Vzz_1e21_V_per_m2": 1.36, "asymmetry": 0.82}, "Ga": {"Vzz_1e21_V_per_m2": -1.35, "asymmetry": 0.99, "isotope": "69Ga", "quadrupole_coupling_size_MHz": 5.59, "highest_NQR_line_MHz": 3.22}}}, "ground_state": {"method": "r²SCAN", "program": "dft", "energy_above_hull_meV_per_atom": 65, "magnetic_order": "none"}, "notes_on_the_results": {"notes": ["By Löwdin's projections, Ga's p orbital along the axis of Vzz holds 0.96 electrons, and the two across it 0.90 each on average. These counts move charge from anions to cations, so they compare only between sites with like neighbours, and to about 0.03 electron. In our tests an imbalance of under 0.2 electron followed the gradient poorly.", "At Y, Ag1 and Ag2, a coarser mesh of k-points may change the gradient by up to a quarter, or by 0.04 × 10²¹ V/m² where it is small.", "Where the asymmetry is near 1, Vzz's sign and axis say little."]}, "run_times": {"this_property": ["r²SCAN single point with electric field gradients, 2 runs (7 atoms): 14 s (1,500 k-points) and 18 s (2,940 k-points) on 16 vCPUs (AMD EPYC).", "r²SCAN single point (7 atoms, 672 k-points): 36 s on 4 vCPUs (AMD EPYC).", "Together these used 11 vCPU-minutes."]}}